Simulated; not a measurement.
{"material": "amorphous Al₅₈La₂₉Ta₁₃ oxide", "family": "amorphous high-κ oxides", "design": {"base": "Al", "second": "La", "second_percent": 29, "third": "Ta", "third_percent": 13, "fourth": null, "fourth_percent": 0, "nitrogen": 0}, "nominal_atomic_percent": {"Al": 22.05, "La": 11.03, "O": 61.98, "Ta": 4.94}, "method": "One cell of this glass, which learned potentials quenched from the melt and DFT then relaxed. One cell's values scatter about the glass's. Springs kept the hot anions from pairing. So fast a quench leaves more disorder than a real glass has, and the composition may really crystallise or unmix. VASP then calculated the cells in r²SCAN+rVV10 at one k-point, without spin. A cell counts as relaxed if no force is over 0.15 eV/Å. A learned potential proposes how the ions follow a strain or a field, and directions in which it slides are pinned. That can leave one cell's modulus a fifth too high. The moduli are Voigt's averages, an upper bound. Neighbours are counted within 1.32 times the cation's usual distance to its three nearest anions, and their means are over the cations. The mean bond length averages each kind of bond's median. The formation energy is from the elements' crystals and molecules, whose runs had their own cutoff and k-meshes, with no correction. The electrons' responses are plain r²SCAN's. The spectrum is of independent electrons on a finer mesh, with the empty bands raised by HSE06's shift. Tauc's line is fitted where α is 30,000 to 200,000 per cm, and no gap is given where it ends well below the cells' lowest transitions. The index is at 633 nm, from ε∞ in a finite field, with that spectrum's dispersion.", "check_against_measurements": {"summary": "Against measurements on dense films and bulk glasses of oxides and oxynitrides, this method's mean error, and its root-mean-square error in a change, were: density 1% low and 5% (45 cases); Young's modulus 18% low and 21% (29 cases); index 1% high and 3% (34 cases); dielectric constant κ 3% low and 37% (76 cases); Tauc gap 13% low and 23% (31 cases, and 1 with no value). Over amorphous materials of all sorts, they were 1% high and 2% for 50 bond lengths, and 1% high and 13% for 53 coordination numbers. No formation energy or thermal conductivity was compared.", "properties": {"density": {"bar": "met", "least_change_taken_as_resolved": "12%"}, "Young's modulus": {"bar": "missed, with an error in a change of 21% (23% among films), against a bar of 11% and 64% for predicting no change", "least_change_taken_as_resolved": "26%"}, "refractive index": {"bar": "missed, with an error in a change of 4.1% among films, against a bar of 3.5% and 19% for predicting no change", "least_change_taken_as_resolved": "7%"}, "dielectric constant κ": {"bar": "missed, with an error in a change of 37% (45% among films), against a bar of 15% and 90% for predicting no change", "least_change_taken_as_resolved": "57%"}, "Tauc gap": {"bar": "missed, with an error in a change of 23%, against a bar of 9% and 39% for predicting no change", "least_change_taken_as_resolved": "26%"}, "mean bond length": {"bar": "missed, with an error in a change of 2.7% among films, against a bar of 2% and 22% for predicting no change", "least_change_taken_as_resolved": "4%"}, "mean coordination number": {"bar": "missed, with an error in a change of 13% (15% among films), against a bar of 10% and 69% for predicting no change", "least_change_taken_as_resolved": "17%"}}}, "atoms_in_the_cell": {"Al": 22, "La": 11, "O": 62, "Ta": 5}, "density_g_per_cm3": 5.054, "youngs_modulus_gpa": 109.489, "mean_coordination": 5.395, "mean_bond_length_angstrom": 2.085, "formation_energy_ev_per_atom": -3.374, "static_dielectric_constant": 14.986, "refractive_index": 1.863, "tauc_gap_ev": 5.407, "bulk_modulus_gpa": 102.033, "shear_modulus_gpa": 41.437, "electronic_dielectric_constant": 3.385, "hse06_gap_between_levels_at_gamma_ev": 5.2, "failures": [], "structure_from_the_learned_potential": {"cubic_cell_side_angstrom": 10.974, "positions_angstrom": {"Al": [[7.571, 4.892, 5.823], [4.658, 10.927, 6.801], [7.839, 3.315, 3.696], [0.228, 3.43, 8.062], [7.718, 4.277, 0.816], [10.235, 2.276, 5.627], [6.977, 6.297, 3.055], [7.492, 0.786, 5.4], [0.5, 8.062, 6.416], [10.387, 5.137, 5.354], [9.623, 5.367, 10.099], [3.015, 8.57, 5.412], [10.781, 6.176, 2.24], [0.14, 0.197, 0.218], [8.908, 7.027, 7.64], [6.531, 8.684, 8.612], [3.152, 3.829, 7.561], [6.547, 0.079, 9.635], [0.138, 8.369, 9.605], [2.353, 6.129, 6.582], [5.796, 2.793, 6.707], [9.118, 2.098, 9.827]], "La": [[7.248, 0.81, 1.716], [5.756, 9.06, 4.101], [6.025, 5.18, 8.903], [9.344, 10.36, 7.498], [0.028, 2.921, 2.034], [3.45, 8.788, 8.956], [3.278, 7.747, 1.824], [3.422, 0.699, 0.752], [8.546, 8.216, 0.602], [1.72, 5.554, 10.49], [1.315, 0.128, 4.063]], "O": [[0.549, 1.027, 6.424], [7.957, 0.972, 9.162], [10.838, 2.078, 4.005], [1.082, 0.517, 1.66], [7.11, 1.75, 4.009], [2.264, 7.851, 7.106], [5.913, 5.758, 6.038], [0.669, 6.298, 5.96], [8.583, 3.779, 10.291], [9.949, 7.728, 2.604], [7.231, 9.44, 10.07], [5.37, 2.67, 2.176], [6.128, 1.064, 6.516], [5.101, 3.258, 5.098], [7.673, 7.544, 4.006], [2.91, 1.846, 3.057], [3.378, 9.085, 3.694], [8.322, 3.155, 2.039], [3.203, 0.204, 7.868], [10.233, 7.042, 10.471], [3.411, 6.795, 5.161], [10.421, 1.962, 8.636], [6.907, 4.79, 3.983], [5.403, 7.418, 8.891], [8.935, 1.238, 6.187], [5.278, 6.755, 3.28], [10.383, 9.672, 10.62], [6.063, 4.15, 0.164], [8.946, 5.937, 6.241], [3.645, 9.48, 0.3], [5.725, 0.8, 10.952], [1.366, 9.196, 5.331], [7.139, 3.798, 7.145], [4.701, 3.217, 7.984], [3.864, 4.647, 3.032], [1.743, 7.801, 10.017], [1.885, 2.783, 8.128], [5.215, 0.18, 2.911], [9.908, 8.647, 5.63], [2.973, 3.304, 0.48], [7.848, 8.429, 7.542], [7.621, 5.951, 1.456], [10.922, 4.743, 9.105], [3.897, 0.757, 5.323], [9.799, 1.414, 0.356], [10.467, 7.835, 7.973], [7.718, 9.585, 2.344], [7.687, 10.076, 5.072], [5.625, 10.25, 8.32], [10.078, 10.444, 3.428], [10.918, 3.744, 6.389], [4.482, 9.266, 6.191], [1.454, 6.449, 1.734], [4.02, 5.85, 0.437], [2.808, 5.424, 8.233], [10.631, 5.08, 3.597], [8.281, 6.102, 9.042], [3.092, 4.543, 5.924], [0.646, 9.989, 8.284], [10.298, 4.99, 0.885], [1.466, 0.733, 10.078], [8.875, 3.692, 5.042]], "Ta": [[4.403, 4.159, 1.26], [9.123, 8.97, 3.923], [4.583, 5.304, 4.737], [1.432, 0.744, 8.138], [4.557, 1.739, 3.825]]}}, "structure_relaxed_by_dft": {"cubic_cell_side_angstrom": 10.97, "positions_angstrom": {"Al": [[7.573, 4.895, 5.819], [4.651, 10.929, 6.799], [7.835, 3.309, 3.691], [0.229, 3.429, 8.054], [7.711, 4.266, 0.813], [10.216, 2.27, 5.621], [6.963, 6.292, 3.039], [7.476, 0.777, 5.395], [0.487, 8.042, 6.408], [10.381, 5.123, 5.354], [9.622, 5.369, 10.095], [2.996, 8.563, 5.419], [10.775, 6.164, 2.244], [0.148, 0.194, 0.231], [8.912, 7.033, 7.633], [6.537, 8.687, 8.608], [3.158, 3.825, 7.551], [6.548, 0.09, 9.62], [0.161, 8.384, 9.597], [2.356, 6.118, 6.576], [5.805, 2.79, 6.718], [9.13, 2.105, 9.836]], "La": [[7.217, 0.808, 1.711], [5.729, 9.046, 4.107], [6.024, 5.183, 8.909], [9.368, 10.36, 7.494], [0.089, 2.95, 2.05], [3.456, 8.792, 8.935], [3.241, 7.793, 1.77], [3.421, 0.733, 0.741], [8.561, 8.216, 0.581], [1.716, 5.551, 10.483], [1.322, 0.122, 4.058]], "O": [[0.525, 1.012, 6.44], [7.979, 0.967, 9.175], [10.823, 2.066, 4.0], [1.123, 0.435, 1.66], [7.094, 1.754, 4.013], [2.252, 7.84, 7.104], [5.921, 5.763, 6.041], [0.67, 6.282, 5.952], [8.574, 3.782, 10.28], [9.936, 7.704, 2.609], [7.217, 9.446, 10.077], [5.339, 2.647, 2.151], [6.119, 1.061, 6.515], [5.11, 3.257, 5.11], [7.649, 7.532, 4.008], [2.889, 1.853, 3.048], [3.342, 9.064, 3.687], [8.301, 3.146, 2.035], [3.217, 0.223, 7.884], [10.26, 7.038, 10.461], [3.421, 6.795, 5.18], [10.434, 1.962, 8.647], [6.898, 4.789, 3.974], [5.411, 7.415, 8.882], [8.923, 1.229, 6.186], [5.26, 6.754, 3.261], [10.38, 9.671, 10.618], [6.052, 4.148, 0.167], [8.951, 5.932, 6.244], [3.666, 9.514, 0.267], [5.72, 0.83, 10.928], [1.352, 9.207, 5.355], [7.144, 3.803, 7.143], [4.702, 3.213, 7.989], [3.887, 4.618, 3.048], [1.764, 7.815, 10.038], [1.887, 2.785, 8.115], [5.208, 0.177, 2.927], [9.886, 8.599, 5.626], [2.911, 3.345, 0.493], [7.864, 8.442, 7.548], [7.619, 5.947, 1.441], [10.916, 4.744, 9.092], [3.887, 0.758, 5.32], [9.827, 1.434, 0.367], [10.47, 7.838, 7.974], [7.726, 9.569, 2.331], [7.677, 10.065, 5.06], [5.634, 10.248, 8.307], [10.087, 10.422, 3.442], [10.918, 3.728, 6.38], [4.463, 9.268, 6.192], [1.452, 6.431, 1.735], [4.02, 5.861, 0.427], [2.824, 5.419, 8.23], [10.641, 5.059, 3.596], [8.28, 6.121, 9.047], [3.088, 4.532, 5.913], [0.668, 9.976, 8.316], [10.306, 4.98, 0.885], [1.461, 0.76, 10.088], [8.871, 3.69, 5.037]], "Ta": [[4.387, 4.169, 1.255], [9.099, 8.958, 3.922], [4.589, 5.307, 4.741], [1.435, 0.754, 8.146], [4.545, 1.756, 3.824]]}}, "run_times": ["melt and quench on the learned potential PET-MAD-S 1.6 (with VASP's single points, to correct its pressure), 6 runs (100 atoms): 4,196 to 5,140 s each on 4 vCPUs (AMD EPYC, Intel Xeon).", "r²SCAN+rVV10 relaxation in VASP, 6 runs (100 atoms): 207 to 967 s each on 16 vCPUs (AMD EPYC, Intel Xeon).", "r²SCAN response to a field in VASP, 4 runs (100 atoms): 960 to 2,182 s each on 16 vCPUs (AMD EPYC, Intel Xeon).", "r²SCAN+rVV10 force constants in VASP, 4 runs (100 atoms): 386 to 837 s each on 16 vCPUs (AMD EPYC, Intel Xeon).", "r²SCAN+rVV10 elastic constants in VASP, 6 runs (100 atoms): 891 to 1,776 s each on 16 vCPUs (AMD EPYC, Intel Xeon).", "HSE06 levels in VASP, 4 runs (100 atoms): 145 to 392 s each on 16 vCPUs (Intel Xeon).", "r²SCAN optical spectrum in VASP, 4 runs (100 atoms): 601 to 1,005 s each on 16 vCPUs (AMD EPYC)."]}